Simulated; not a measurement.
{"film": "amorphous In–Ga–Zn oxide (In:Ga:Zn = 1:1:4)", "atoms_in_a_cell": {"In": 12, "Ga": 12, "Zn": 48, "O": 84}, "method": "Plane-wave PAW calculations in our DFT code, on periodic amorphous cells of about 72 metal atoms, which a learned potential quenched and r²SCAN relaxed. The other methods are single points there, and the nuclei are at rest. DD-PBE0 has 1/ε∞ of exact exchange, and HISS is a double range-separated hybrid. DD-RSH-CAM has Thomas and Fermi's range here, counting the d shells, which isn't fitted to ε(q) as the published method's is. In the gaps that share is 0.272 and that range 1.29 Å⁻¹, while for ε∞ DD-PBE0's share is 1.11 over r²SCAN's ε∞ of the cell. The structures are from the one k-point (¼, ¼, ¼), and the levels and masses from a 2×2×2 mesh that includes Γ. Permittivities are by perturbation theory, with the field on a shifted 2×2×2 mesh. The middle of the smooth cutoff is at 540 eV, or 510 in the hybrids and 570 in TASK, and the ageing's trials were at 330.", "film's_making": "The film is modelled by 6 cubic, periodic and stoichiometric cells of 156 atoms, with no surface and no hydrogen of their own. A learned potential cooled each from a melt, at 10 K/ps from 1,900 to 700 K, at no pressure. 2 more of this film's cells were dropped for beginning to crystallise. r²SCAN relaxed the cells to zero pressure, though a cube keeps a shear stress of about 1 GPa, and aged them: it put a vacancy (neutral, and +2) or a proton at each O, or a hydride beside each metal atom, relaxed, undid that and relaxed again, and kept any form that was over 0.04 eV lower with no O–O or metal–metal bond. A wider search can still find lower ones. A sputtered or ALD film isn't made so, and its structure may differ.", "definitions": "The gap is from the highest filled level to the lowest empty one. The former is a localised tail state, so it isn't a Tauc gap. An edge's zero is the electrostatic potential within 0.5 Å of the O nuclei, less the free atom's, as a mean. It depends on the PAW datasets, so only changes between films in one method mean anything. Those aren't band offsets, since the zero moves with O's neighbours, as a core level does. The mass is the mean of three at the conduction band's minimum, with no carriers. The ions' part is harmonic and at fixed strain, and one soft mode can raise it greatly, so a film's is its cells' median. A metal atom is bonded to each O within 2.65 Å for In, 2.4 for Ga and 2.5 for Zn. The number of atoms that a state is spread over is the inverse of the sum of their shares' squares. Bragg strength is the mean of the three largest |⟨exp(ik·r)⟩|², and crystal-like atoms are counted by Steinhardt's q₆, each for the more ordered of the cations and the anions. A cell that passed 0.35 or 25% was dropped.", "known_errors": "In one cell of InGaZnO₄, Γ alone gave gaps within 0.05 eV (1.1%) of this mesh's in r²SCAN, TASK, HSE06, PBE0, DD-RSH-CAM and G₀W₀, and finer meshes raised r²SCAN's ε∞ by 0.4%. G₀W₀'s gap there, at Γ, was 21% wider from HSE06 than from r²SCAN. Before any ageing, eight cells of InGaZnO₄ that were three times as large had mean gaps at Γ 11 ± 4% narrower in r²SCAN and 7 ± 2% in HSE06 than eight of this size (with standard errors). So the gap isn't converged in size, probably since a larger cell holds a deeper tail state. In r²SCAN those cells were 1.3 ± 0.8% denser, and their mean bonds 0.1 to 0.2% longer. For ten cells drawn at random across the films, r²SCAN in VASP (at 600 eV, with its own PAW datasets) gave gaps at Γ 1.2 to 2.7% narrower than our DFT code's, and pressures of 0.8 to 1.1 GPa, which our DFT code's stiffnesses turn into 0.8 to 1.2% more volume. With harder datasets, at 750 eV and Γ alone, one of them had −0.6 GPa.", "lab_check": "Against measured films, r²SCAN's densities of InGaZnO₄, In₂O₃ and Ga₂O₃ were 2.3% off and the peaks of six bond lengths 0.9% (root mean squares), within our bars of 5 and 2%. Ten measured gaps, of eight compositions from In:Ga:Zn 1:0:1 to Ga₂O₃, were compared with the nearest of ours. On average HSE06's were 21% too narrow, which misses our bar of 15%, r²SCAN's 56%, TASK's 25% and those of G₀W₀ on r²SCAN 6%, while HISS's were 8% too wide, DD-PBE0's 9% and DD-RSH-CAM's 34%. A measured gap is an extrapolated onset, which leaves out the tail states that set these. HSE06's changes with composition were off by 18% of the measured changes (0.14 eV), within our bar of 50%. With no bar set, for InGaZnO₄ and Ga₂O₃ the root of DD-PBE0's ε∞ was 3 to 5% under the refractive index at 620 to 980 nm, and that ε∞ with the ions' part was 1 and 10% over the static permittivity. The masses and edges weren't checked.", "cell": 1, "structure_in_r²SCAN": {"cube's_side_Å": 12.4919, "positions_Å": ["In 7.450 6.314 0.364", "In 7.939 6.393 6.737", "In 3.359 6.275 9.901", "In 1.935 6.652 3.187", "In 11.240 4.876 5.917", "In 9.653 0.794 2.017", "In 7.053 5.754 9.620", "In 1.568 9.218 8.214", "In 8.468 2.415 10.187", "In 12.123 6.710 9.224", "In 8.890 8.445 9.330", "In 11.822 1.467 11.436", "Ga 10.148 0.915 6.886", "Ga 5.271 10.994 6.574", "Ga 8.903 8.312 2.464", "Ga 10.972 8.206 6.618", "Ga 0.830 9.916 3.449", "Ga 7.348 3.361 1.553", "Ga 7.699 0.884 4.827", "Ga 2.502 2.080 0.105", "Ga 5.958 1.347 8.250", "Ga 5.757 3.278 4.343", "Ga 2.782 6.620 6.903", "Ga 3.072 4.236 1.957", "Zn 5.413 10.838 0.240", "Zn 12.111 0.171 4.110", "Zn 7.564 0.735 12.386", "Zn 5.175 0.966 11.186", "Zn 10.222 5.177 11.047", "Zn 1.300 4.506 11.427", "Zn 11.604 7.222 3.568", "Zn 0.413 0.259 1.566", "Zn 9.268 3.548 4.125", "Zn 5.972 8.470 11.255", "Zn 2.765 11.342 1.349", "Zn 4.770 6.313 4.180", "Zn 3.029 2.432 9.541", "Zn 10.350 7.766 12.074", "Zn 0.625 0.215 8.784", "Zn 8.100 3.336 6.934", "Zn 4.950 1.188 1.964", "Zn 2.938 8.982 11.297", "Zn 4.855 4.589 7.876", "Zn 2.452 4.234 5.145", "Zn 6.838 8.933 4.700", "Zn 10.176 5.282 2.045", "Zn 10.195 10.346 4.151", "Zn 12.088 10.098 10.844", "Zn 3.449 8.891 4.931", "Zn 8.548 10.675 6.782", "Zn 3.891 11.679 8.946", "Zn 0.602 7.020 0.076", "Zn 2.235 11.609 5.884", "Zn 5.336 3.743 11.519", "Zn 3.848 6.387 0.386", "Zn 8.794 10.417 12.224", "Zn 0.645 1.903 6.369", "Zn 5.549 8.314 2.122", "Zn 11.611 9.645 1.364", "Zn 5.227 8.328 8.359", "Zn 11.895 11.200 6.646", "Zn 0.146 3.287 3.504", "Zn 11.289 3.119 8.643", "Zn 7.444 11.104 2.521", "Zn 9.857 11.605 9.614", "Zn 2.652 1.421 3.691", "Zn 4.918 11.302 3.624", "Zn 1.974 11.752 11.078", "Zn 3.936 1.793 6.368", "Zn 1.285 4.160 8.123", "Zn 7.173 11.388 9.935", "Zn 7.708 5.976 3.694", "O 9.643 9.050 0.933", "O 2.401 7.169 11.759", "O 0.856 10.819 1.808", "O 0.733 1.460 3.142", "O 1.530 9.903 10.214", "O 1.749 4.415 3.230", "O 8.525 2.171 0.833", "O 4.394 6.580 7.849", "O 2.523 8.448 6.560", "O 10.069 2.703 7.198", "O 2.949 6.278 5.005", "O 6.063 2.593 2.646", "O 8.354 4.492 2.615", "O 2.891 4.651 0.177", "O 1.179 11.220 7.540", "O 5.680 10.254 2.099", "O 5.383 7.490 0.372", "O 5.663 0.274 0.421", "O 4.396 8.193 10.165", "O 12.450 12.133 10.605", "O 11.031 4.295 3.532", "O 11.618 9.172 3.276", "O 6.901 2.416 5.528", "O 11.929 4.945 8.028", "O 7.742 7.334 5.013", "O 8.355 10.410 8.699", "O 2.786 4.667 7.031", "O 3.602 12.418 2.761", "O 10.424 9.945 6.076", "O 1.727 6.976 8.672", "O 8.607 4.530 10.206", "O 0.589 2.197 8.338", "O 5.206 0.322 6.874", "O 9.128 4.751 5.744", "O 10.082 10.009 10.746", "O 11.707 0.653 5.900", "O 3.522 10.574 12.218", "O 1.944 0.325 0.250", "O 4.537 10.159 8.060", "O 6.093 5.049 4.489", "O 3.849 2.339 11.359", "O 7.583 7.331 11.026", "O 0.269 6.728 1.997", "O 6.632 2.296 11.155", "O 7.065 7.573 8.421", "O 3.812 5.940 2.374", "O 7.335 7.371 2.155", "O 0.447 3.655 5.538", "O 2.618 0.414 9.545", "O 9.804 6.890 3.110", "O 3.950 10.806 5.261", "O 10.594 2.737 10.399", "O 9.600 7.425 7.530", "O 3.960 2.873 4.699", "O 8.567 0.235 10.652", "O 8.409 9.721 3.555", "O 6.406 4.543 0.472", "O 0.897 2.716 11.976", "O 3.276 2.418 1.788", "O 6.856 10.213 11.504", "O 6.615 12.313 3.816", "O 12.131 8.707 12.254", "O 11.746 6.926 5.503", "O 0.684 11.072 4.829", "O 6.798 10.163 6.132", "O 5.087 8.232 4.050", "O 9.637 5.960 0.304", "O 10.899 12.288 8.193", "O 12.038 8.575 8.112", "O 7.635 1.959 8.306", "O 12.284 5.695 11.170", "O 2.197 8.728 3.435", "O 8.435 11.808 1.046", "O 5.136 5.080 10.116", "O 8.719 0.023 6.134", "O 11.298 0.880 0.794", "O 10.298 7.142 10.219", "O 2.337 4.310 9.767", "O 5.611 0.010 9.566", "O 6.883 4.808 7.663", "O 4.526 2.600 8.127", "O 2.286 1.047 5.700", "O 9.051 1.688 3.823", "O 10.723 11.837 3.101"], "greatest_shear_stress_from_being_held_cubic_GPa": 2.0}, "network_in_r²SCAN": {"percent_of_atoms_by_their_number_of_bonds": {"In": {"4": 8, "5": 75, "6": 17}, "Ga": {"4": 92, "5": 8}, "Zn": {"3": 2, "4": 79, "5": 19}, "O": {"3": 31, "4": 69}}, "bonds'_quartiles_Å": {"In–O": [2.103, 2.14, 2.201], "Ga–O": [1.837, 1.855, 1.873], "Zn–O": [1.955, 1.994, 2.039]}, "percent_of_linked_polyhedra_that_share": {"a corner": 87, "an edge": 13, "a face": 0}, "radius_of_a_cell's_widest_void_to_the_nuclei_Å": 2.5, "Bragg_strength": 0.24, "percent_of_crystal-like_atoms": 1, "mean_Bader_charges_e": {"In": 1.91, "Ga": 1.92, "Zn": 1.3, "O": -1.29}}, "edge_states_in_HSE06": {"highest_filled": {"atoms_that_it_is_spread_over": 12, "percent_on": {"In": 1, "Ga": 1, "Zn": 18, "O": 79}}, "lowest_empty": {"atoms_that_it_is_spread_over": 136, "percent_on": {"In": 14, "Ga": 6, "Zn": 33, "O": 47}}}, "warnings_on_these_values": ["permittivities: soft_polar_mode"], "values": {"gap, in eV": {"r²SCAN": 1.2, "TASK": 2.13, "HSE06": 2.38, "HISS": 3.28, "DD-PBE0": 3.29, "DD-RSH-CAM": 4.16, "G₀W₀ on r²SCAN": 2.85}, "valence edge against a reference at the O atoms, in eV": {"r²SCAN": -10.07, "TASK": -10.56, "HSE06": -10.96, "HISS": -11.98, "DD-PBE0": -11.54, "DD-RSH-CAM": -12.44}, "conduction edge against a reference at the O atoms, in eV": {"r²SCAN": -8.87, "TASK": -8.42, "HSE06": -8.58, "HISS": -8.7, "DD-PBE0": -8.25, "DD-RSH-CAM": -8.28}, "electron's effective mass, in m₀": {"r²SCAN": 0.222, "TASK": 0.283, "HSE06": 0.257}, "optical permittivity ε∞": {"r²SCAN": 4.19, "DD-PBE0": 3.69}, "ions' part of the static permittivity": {"r²SCAN": 8.5}, "density, in g/cm³": {"r²SCAN": 5.7}, "mean In–O bond, in Å": {"r²SCAN": 2.161}, "mean Ga–O bond, in Å": {"r²SCAN": 1.861}, "mean Zn–O bond, in Å": {"r²SCAN": 2.006}, "mean number of bonds of In": {"r²SCAN": 5.08}, "mean number of bonds of Ga": {"r²SCAN": 4.08}, "mean number of bonds of Zn": {"r²SCAN": 4.17}, "mean number of bonds of O": {"r²SCAN": 3.69}}, "ageing_in_r²SCAN": {"trials": 767, "of_which_lowered_the_cell": 7, "lower_forms_taken": 6, "each_cell's_fall_in_energy_eV": [0.48], "like_trials_afterwards_at_random_sites": 24, "falls_of_over_0.04_eV_in_those": []}, "note_on_the_runs": "A run of the ageing, or of its test, holds dozens to hundreds of relaxations, of which only the longest gives the steps and atoms below. A figure in a warning there is one run's.", "run_times": ["anneals by molecular dynamics, and relaxations with a learned potential, and not DFT, 7 runs (156 atoms): 93 to 1,214 s each on one shared H100.", "r²SCAN relaxation of the atoms and the volume, in our DFT code, 3 runs (156 atoms): 10 to 14 s each on one H200.", "r²SCAN relaxations that age the cell, in our DFT code, 3 runs (157 atoms): 83 to 1,218 s each on one H200.", "permittivities by perturbation theory, in r²SCAN and then DD-PBE0, in our DFT code (156 atoms): 135 s on one H200.", "single points in r²SCAN, TASK, HSE06, HISS, DD-PBE0, DD-RSH-CAM, with the search for lower states, in our DFT code (156 atoms): 157 s on one H200.", "G₀W₀ on r²SCAN, in our DFT code (156 atoms): 47 s on one H200.", "effective masses by perturbation theory, in r²SCAN, TASK and HSE06, in our DFT code (156 atoms): 26 s on one H200.", "r²SCAN relaxations that test the cell's ageing, in our DFT code (155 atoms): 91 s on one H200."]}